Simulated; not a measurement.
{"formula": "C8H8O2", "space_group": "P2_1/c", "property": "point defect", "of": {"defect": "O vacancy", "site_is_one_of": [["O", "4e", 0.1147, 0.0512, 0.872], ["O", "4e", 0.24, 0.7164, 0.4665]]}, "method": {"name": "DD-RSH-CAM supercell at one k-point, with the atoms held where r²SCAN+rVV10 left them after a search in PBEsol, and corrected for its size", "program": "VASP 6.6.1, with our DFT code for the band gap and the permittivities, and pydefect 0.10.1 for the correction", "known_error": "Seven anion vacancies' levels were 0.2 eV from measured ones on average."}, "notes": ["Charges from +2 to −2 were calculated, in a supercell of 144 atoms whose images lie 11.1 Å apart. There, at one mean-value k-point, away from Γ, VASP relaxed eight defect structures with PBEsol, and then, with r²SCAN+rVV10, the best at each charge that the defect held. A relaxation stops, often at its first step in the second functional, once it is predicted to gain under 4 meV more in the first or 8 meV in the second, and that gain is counted. One that runs out of steps may have up to 50 meV left. The size correction (after Kumagai and Oba) uses a static permittivity of 2.7 to 4.7 by axis.", "In our tests on nine oxides of Zn, Cd or main-group metals, DD-RSH-CAM's gap was always wider than the measured one, by 0.7 eV on average. So this gap may be too wide, and levels may lie nearer one edge or both than is given.", "The remaining notes are on the crystal's structure and ground state.", "In a crystal of molecules, the gap in r²SCAN+rVV10 was typically 35 to 45% narrower than by G₀W₀ in our tests."], "caution": "Some of these results are doubtful; see the notes after them.", "values": {"host_band_gap_eV": 5.44, "stable_charges": [0], "transition_levels": []}, "structure": {"cell": {"a": 7.35, "b": 8.375, "c": 10.634, "beta": 93.59}, "sites": [["C", "4e", 0.1128, 0.1724, 0.3382], ["C", "4e", 0.1567, 0.0202, 0.3786], ["C", "4e", 0.1624, 0.1965, 0.9147], ["C", "4e", 0.2496, 0.5066, 0.996], ["C", "4e", 0.2574, 0.2208, 0.0315], ["C", "4e", 0.2855, 0.6715, 0.0369], ["C", "4e", 0.2988, 0.1256, 0.5715], ["C", "4e", 0.3763, 0.7026, 0.1647], ["H", "4e", 0.0399, 0.1925, 0.2479], ["H", "4e", 0.1162, 0.581, 0.8201], ["H", "4e", 0.1652, 0.5343, 0.4275], ["H", "4e", 0.2953, 0.1187, 0.0902], ["H", "4e", 0.2977, 0.6513, 0.2387], ["H", "4e", 0.3692, 0.1085, 0.6631], ["H", "4e", 0.3891, 0.6691, 0.6791], ["H", "4e", 0.5117, 0.6478, 0.1725], ["O", "4e", 0.1147, 0.0512, 0.872], ["O", "4e", 0.24, 0.7164, 0.4665]], "relaxed_in": "r²SCAN+rVV10", "starting_structure": "a measured one from the Crystallography Open Database"}, "ground_state": {"method": "r²SCAN+rVV10", "program": "our DFT code", "energy_above_hull_meV_per_atom": 169, "magnetic_order": "none"}, "notes_on_the_results": {"notes": ["VASP then ran DD-RSH-CAM on one of the defect's structures and on the perfect cell, with the atoms held. Those are the states that were stable in r²SCAN or might become so, and the hybrid hasn't tested any other charge. The valence-band top is the perfect cell's highest level, moved by r²SCAN's step from its k-point to the true top, and the gap of 5.4 eV is DD-RSH-CAM's by our DFT code. DD-RSH-CAM's share of exact exchange falls from 100% at short range to 35% at long range, which is the inverse of the crystal's electronic permittivity, and is half way between at 0.4 Å.", "The defect is neutral at every Fermi level, with no level found in the gap. No positive state was found to be stable in the gap. No negative state was found to be stable in the gap.", "Counting from the valence-band top, the study from r²SCAN+rVV10's energies, in HSE06's gap of 3.7 eV, has no level in the gap.", "At a charge of 0, its nearest H (at first 0.99 Å away) moves about 0.4 Å inwards, and one C and one H have formed a bond of 1.09 Å.", "At a charge of 0, DD-RSH-CAM leaves a force of 0.9 eV/Å, net of any in the perfect cell, on an atom, so that state might gain up to some tenths of an eV by relaxing.", "It didn't settle on every site, so a lower one may have been missed.", "The remaining notes are on the crystal's structure and ground state.", "Its volume ends 5% smaller than in the measured structure from which it began. The calculation leaves out thermal and zero-point expansion."]}, "run_times": {"this_property": ["Our DFT code, r²SCAN DFPT permittivity and Born charges with their ground state (72 atoms, 24 k-points, further k-points of its own for the field's response): 47 s on 16 vCPUs (Intel Xeon).", "Our DFT code, RPA@r²SCAN dielectric matrix at one q-point with its ground state (72 atoms, 2 k-points, 2,725 empty bands, 100 eV screening cutoff): 8.3 min on 16 vCPUs (Intel Xeon).", "Our DFT code, DD-RSH-CAM single point (72 atoms, 18 k-points): 2.6 min on 32 vCPUs (AMD EPYC).", "Our DFT code, r²SCAN single point, 2 runs (72 atoms): 7 s (18 k-points) and 13 s (60 k-points) on 16 vCPUs (AMD EPYC).", "Our DFT code, r²SCAN single point with band energies, 3 runs (72 atoms): from 7 s (36 k-points, bands at 4 k-points) to 21 s (18 k-points, bands at 68 k-points) on 16 vCPUs (AMD EPYC), summing to 36 s.", "Our DFT code, HSE06 single point (72 atoms, 18 k-points): 1.9 min on 32 vCPUs (AMD EPYC).", "Our DFT code, r²SCAN DFPT Γ-point phonons, permittivity and Born charges with their ground state (72 atoms, 24 k-points, further k-points of its own for the field's response): 3.5 min on 16 vCPUs (AMD EPYC).", "pydefect, finite-size charge corrections, 6 runs: 2 to 3 s each on 4 vCPUs (AMD EPYC), summing to 15 s.", "Its runs, timed or not, include those on the perfect crystal, and the semilocal search for the defect's structures."]}}